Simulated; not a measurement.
{"material": "amorphous SiO₂/largely crystalline HfO₂ with an oxide layer of P, at 10.9×10¹⁴ cations/cm²", "family": "thinner and thicker dipole layers between amorphous silica and largely crystalline hafnia", "design": {"dopant": "P", "codopant": null, "share": 50, "cations": 12}, "added_cations_1e14_per_cm2": {"P": 10.88}, "method": "Learned potentials made this structure. NEP89 quenched the two films, and PET-MAD relaxed them, and then, with every mass set to 25 u, melted the middle of the stack at 5000 K, held it at 3200 K for 4.5 ps, cooled it to 1400 K in 9 ps and then to 100 K, and relaxed it. r²SCAN at 500 eV (PAW, Γ point, dipole correction) then relaxed it for up to 12 steps, towards 0.12 eV/Å. Atoms tagged 0 stayed where the potentials put them, and those tagged 2 moved as one body. The undoped stacks' and crystalline oxides' values were calculated beforehand in the DFT code, with the same PAW files. A threshold shift is the vacuum step of a blank, which is the same stack with a layer of HfO₂, less this stack's. In trials with P alone, at eight cations a cell, no chain of bonds joined the silica to the hafnia in 3 of 16 cells. The shift of such a cell is that of two separate faces with the oxide between them, and not of a bonded gate stack. The blank's layer has as many cations as this one. What HSE06 adds to the blank is taken from a blank with eight. No cell was tested for whether bonds still join the silica to the hafnia.", "check_against_measurements": "At this dose the method failed its check. With La, Al and Y, mean shifts from the blank were 0.37 V off, where predicting no shift gives 0.29, though the three came out in the measured order. From the stack with no layer, which wasn't the check's zero, they were 0.20 V off. The measured values were interpolated or scaled from other doses, and the other elements and quantities are unchecked at this one. No measured shift was compared for P.", "limits": "There is no silicon channel, gate metal or fixed charge, and the layer was put at the interface by hand. The potentials have no explicit long-range electrostatics. PET-MAD's energies favour large dipoles more than r²SCAN's do, so it probably exaggerates differences between layers. The slab's free faces can set its gap. The melt's height is fixed by an assumed volume for each oxide, which the added thickness mostly repeats.", "note": "This is one small glass. Its step scatters from glass to glass by 0.6 to 1.2 V, depending on the layer, so only the mean of many is a prediction. A state's shares are as the DFT code divides it among the atoms, and another division would give other shares.", "zero_of_the_shifts": "The blank only adds HfO₂ to HfO₂, which should shift nothing, yet its vacuum step lies 0.41 ± 0.05 V from that of the stack with no layer, for an unknown cause. So the zero of these shifts is unsure by about that much, and those from the blank were mostly more negative than the measured ones.", "threshold_shift_of_all_cells_V": {"mean": -1.039, "standard_error": 0.156, "cells": 119, "mean_from_the_stack_with_no_layer": -0.634}, "r2SCAN": {"vacuum_step_hafnia_less_silica_eV": 2.653, "slab_gap_eV": 1.131, "highest_filled_state_shares": {"O": 0.95, "Si": 0.0, "Hf": 0.05, "P": 0.0}, "lowest_empty_state_shares": {"O": 0.6, "Si": 0.4, "Hf": 0.0, "P": 0.0}, "threshold_shift_V": -3.214, "largest_force_left_eV_per_angstrom": 0.1, "dopants": {"P": {"effective_coordination_number": 3.84, "oxygen_bond_angstrom": 1.534, "share_of_its_oxygens_on_Si": 0.23, "share_of_its_oxygens_on_Hf": 0.56}}, "Si_O_Si_bridges": 43, "oxygens_on_one_Si": 10, "O_O_bonds": 0}, "structure_from_the_learned_potentials": {"cell_angstrom": [10.5, 10.5, 33.0], "elements": "O O Si Si Si O O O Si O O Si O O Si O Si O Si Si O O O O O Si O Si O O O O Si O Si Si O O Si O O O O Si O O O O O O Si O O Si O O O O O O Si O Si O Si Si O O O Si Si O O O O O O O Hf O O Hf O Hf O Hf Hf O Hf O Hf Hf O O Hf O O O Hf O O O O O O Hf O O Hf O O Hf O O Hf O Hf O Hf O Hf Hf Hf O Hf O Hf O O O Hf O O O O O O O O O Hf O O Hf O P P O P O O P P P O O O O P O O O O O O O O O O O O O O P O O P P O P O O O O O P", "tags": "111000111001100110111010000111100000001000100111101011110011111010111000221111211121221112211211222122211221112111112111122122111212121122111112111111111111111111111111111111111111111111", "positions_angstrom": [[6.676, 0.752, 10.948], [9.13, 0.101, 11.435], [1.125, 7.868, 10.748], [5.177, 0.056, 7.168], [10.236, 8.836, 7.554], [8.065, 0.122, 8.867], [3.381, 5.037, 12.612], [1.964, 9.165, 10.076], [5.212, 2.206, 14.617], [1.141, 4.42, 7.948], [4.697, 5.555, 5.987], [4.471, 5.077, 13.809], [2.693, 8.479, 14.695], [2.021, 5.082, 5.583], [1.091, 3.98, 6.381], [1.781, 8.019, 12.287], [3.561, 1.158, 12.258], [6.965, 6.523, 7.131], [7.883, 10.294, 10.443], [5.878, 3.836, 9.664], [1.425, 6.607, 9.78], [5.476, 10.496, 8.731], [8.1, 6.745, 9.528], [4.266, 1.364, 6.769], [8.49, 2.088, 7.138], [3.159, 6.142, 6.113], [2.283, 10.496, 5.797], [5.373, 0.907, 10.015], [4.463, 8.006, 16.421], [0.82, 1.03, 10.418], [5.101, 4.269, 11.004], [9.384, 10.019, 6.758], [2.674, 8.983, 6.311], [4.204, 9.258, 6.889], [2.622, 1.268, 6.781], [8.585, 3.684, 6.794], [8.774, 4.814, 7.975], [2.877, 6.382, 7.7], [1.24, 10.405, 9.34], [6.706, 0.15, 6.562], [2.934, 7.616, 5.429], [1.292, 8.655, 7.143], [2.998, 2.624, 11.809], [8.154, 0.487, 7.289], [1.854, 2.555, 6.203], [7.563, 8.778, 10.797], [2.809, 4.525, 9.896], [4.762, 1.405, 13.314], [5.312, 2.375, 9.375], [9.471, 7.399, 7.361], [3.501, 4.094, 11.283], [7.084, 4.106, 6.204], [7.911, 6.714, 12.224], [10.134, 1.323, 11.447], [9.302, 2.586, 10.922], [5.981, 5.375, 13.399], [10.009, 3.853, 5.948], [5.543, 4.683, 8.351], [2.607, 0.038, 12.939], [10.06, 7.798, 11.171], [8.499, 7.46, 10.913], [9.047, 3.164, 15.292], [1.895, 9.164, 13.411], [2.164, 1.002, 8.341], [7.544, 5.487, 13.139], [2.068, 5.464, 8.764], [7.976, 4.064, 12.413], [4.096, 0.502, 10.897], [4.558, 3.678, 14.629], [8.352, 6.4, 7.993], [6.032, 5.204, 6.877], [10.206, 9.215, 9.134], [9.292, 3.486, 25.926], [1.787, 10.347, 25.307], [9.845, 1.882, 24.106], [10.376, 5.115, 16.143], [7.924, 4.781, 16.808], [2.041, 7.476, 21.448], [3.229, 8.747, 25.756], [10.163, 3.29, 19.618], [7.358, 7.052, 25.145], [0.428, 6.719, 17.572], [9.871, 8.83, 27.571], [5.844, 3.944, 24.658], [1.817, 1.752, 27.232], [2.998, 1.71, 25.569], [7.582, 9.332, 21.884], [4.942, 5.881, 24.775], [7.497, 10.417, 18.464], [4.046, 3.529, 25.722], [8.604, 1.567, 25.722], [0.597, 0.286, 23.53], [0.908, 4.572, 21.446], [6.728, 4.903, 26.467], [5.936, 10.478, 24.605], [5.451, 9.046, 22.767], [9.683, 7.18, 25.685], [7.13, 7.893, 27.497], [5.854, 6.767, 26.546], [6.711, 9.152, 16.818], [9.798, 10.322, 25.431], [1.422, 3.702, 25.433], [1.898, 8.798, 27.386], [6.687, 2.078, 24.862], [7.484, 4.904, 23.916], [0.544, 7.073, 27.146], [1.641, 6.962, 25.447], [9.428, 10.253, 21.77], [5.991, 7.342, 23.628], [2.262, 5.148, 23.696], [1.81, 5.177, 27.455], [0.398, 8.708, 21.232], [0.966, 8.719, 17.278], [9.003, 3.513, 22.076], [3.455, 8.803, 21.994], [4.43, 10.336, 20.952], [8.637, 5.39, 25.687], [2.029, 1.865, 23.858], [0.68, 3.42, 23.336], [7.818, 1.441, 16.745], [1.071, 6.728, 23.335], [2.941, 5.323, 25.747], [0.429, 3.535, 27.127], [0.594, 1.847, 21.939], [8.3, 8.69, 26.092], [9.813, 1.57, 27.414], [9.351, 1.958, 20.972], [10.049, 5.282, 23.85], [7.349, 9.137, 19.926], [7.297, 10.483, 26.09], [4.002, 3.107, 19.501], [9.834, 5.361, 27.467], [1.902, 10.019, 22.007], [5.314, 8.538, 25.309], [0.338, 8.688, 23.36], [5.042, 4.119, 22.776], [3.859, 6.913, 26.807], [4.225, 0.171, 25.994], [4.49, 4.832, 20.348], [6.651, 0.722, 21.967], [8.581, 5.484, 22.233], [7.529, 7.326, 22.325], [4.885, 6.538, 22.047], [0.605, 10.42, 27.02], [9.661, 5.039, 10.788], [4.738, 1.586, 17.494], [5.316, 5.109, 21.619], [0.791, 10.11, 19.53], [6.134, 7.927, 16.226], [10.282, 7.968, 19.191], [0.886, 1.318, 15.393], [0.83, 4.208, 19.968], [9.016, 4.689, 15.704], [3.288, 7.366, 15.614], [3.102, 8.203, 23.834], [6.418, 6.717, 17.298], [5.26, 3.011, 17.856], [4.88, 2.201, 20.977], [5.119, 0.919, 21.782], [6.879, 2.23, 14.546], [8.506, 5.47, 14.481], [7.57, 9.363, 23.994], [4.595, 1.023, 23.241], [10.037, 6.884, 21.771], [5.572, 0.513, 18.124], [2.111, 3.48, 19.564], [4.74, 1.398, 15.931], [0.408, 9.754, 13.924], [6.787, 5.002, 21.276], [7.467, 3.857, 10.01], [8.925, 7.033, 17.079], [6.44, 7.537, 14.852], [7.999, 5.825, 19.135], [8.67, 3.993, 11.0], [8.986, 0.818, 14.555], [3.35, 1.586, 18.102], [0.12, 9.333, 18.418], [8.136, 1.86, 15.391], [9.402, 9.985, 17.811], [7.837, 6.172, 17.738], [8.072, 1.372, 19.589], [3.908, 6.27, 14.744], [0.203, 1.574, 12.953], [0.777, 5.458, 19.039], [2.264, 6.716, 16.493], [0.107, 0.763, 14.305]]}, "structure_after_r2SCAN": {"cell_angstrom": [10.5, 10.5, 33.0], "elements": "O O Si Si Si O O O Si O O Si O O Si O Si O Si Si O O O O O Si O Si O O O O Si O Si Si O O Si O O O O Si O O O O O O Si O O Si O O O O O O Si O Si O Si Si O O O Si Si O O O O O O O Hf O O Hf O Hf O Hf Hf O Hf O Hf Hf O O Hf O O O Hf O O O O O O Hf O O Hf O O Hf O O Hf O Hf O Hf O Hf Hf Hf O Hf O Hf O O O Hf O O O O O O O O O Hf O O Hf O P P O P O O P P P O O O O P O O O O O O O O O O O O O O P O O P P O P O O O O O P", "tags": "111000111001100110111010000111100000001000100111101011110011111010111000221111211121221112211211222122211221112111112111122122111212121122111112111111111111111111111111111111111111111111", "positions_angstrom": [[6.654, 0.76, 10.941], [9.112, 0.116, 11.428], [1.109, 7.884, 10.747], [5.177, 0.056, 7.168], [10.236, 8.836, 7.554], [8.065, 0.122, 8.867], [3.323, 5.169, 12.544], [1.948, 9.191, 10.069], [5.126, 2.335, 14.635], [1.141, 4.42, 7.948], [4.697, 5.555, 5.987], [4.359, 5.242, 13.802], [2.556, 8.583, 14.68], [2.021, 5.082, 5.583], [1.091, 3.98, 6.381], [1.704, 8.083, 12.286], [3.502, 1.213, 12.282], [6.965, 6.523, 7.131], [7.864, 10.31, 10.448], [5.848, 3.837, 9.676], [1.43, 6.624, 9.767], [5.476, 10.496, 8.731], [8.076, 6.748, 9.515], [4.266, 1.364, 6.769], [8.49, 2.088, 7.138], [3.159, 6.142, 6.113], [2.283, 10.496, 5.797], [5.346, 0.918, 10.018], [4.214, 8.096, 16.47], [0.74, 1.084, 10.377], [5.073, 4.256, 11.013], [9.384, 10.019, 6.758], [2.674, 8.983, 6.311], [4.204, 9.258, 6.889], [2.622, 1.268, 6.781], [8.585, 3.684, 6.794], [8.774, 4.814, 7.975], [2.877, 6.382, 7.7], [1.213, 10.431, 9.358], [6.706, 0.15, 6.562], [2.934, 7.616, 5.429], [1.292, 8.655, 7.143], [2.946, 2.683, 11.813], [8.154, 0.487, 7.289], [1.854, 2.555, 6.203], [7.542, 8.791, 10.747], [2.818, 4.531, 9.869], [4.653, 1.45, 13.377], [5.317, 2.373, 9.344], [9.471, 7.399, 7.361], [3.466, 4.143, 11.298], [7.084, 4.106, 6.204], [7.873, 6.772, 12.212], [10.082, 1.368, 11.456], [9.199, 2.613, 10.974], [5.862, 5.605, 13.384], [10.009, 3.853, 5.948], [5.543, 4.683, 8.351], [2.493, 0.096, 12.869], [10.034, 7.797, 11.125], [8.474, 7.473, 10.901], [8.945, 3.285, 15.274], [1.779, 9.246, 13.407], [2.164, 1.002, 8.341], [7.431, 5.587, 13.156], [2.068, 5.464, 8.764], [7.841, 4.158, 12.404], [4.068, 0.57, 10.912], [4.488, 3.81, 14.526], [8.352, 6.4, 7.993], [6.032, 5.204, 6.877], [10.206, 9.215, 9.134], [8.649, 4.125, 26.002], [1.143, 10.986, 25.383], [9.205, 2.529, 24.154], [10.214, 5.265, 16.17], [7.741, 4.848, 16.797], [1.422, 8.094, 21.54], [2.585, 9.386, 25.832], [9.718, 3.722, 19.687], [6.69, 7.703, 25.194], [0.163, 6.97, 17.636], [9.227, 9.469, 27.646], [5.198, 4.574, 24.734], [1.173, 2.391, 27.308], [2.354, 2.349, 25.645], [7.017, 9.892, 22.02], [4.282, 6.504, 24.848], [7.279, 10.697, 18.533], [3.402, 4.168, 25.798], [7.96, 2.206, 25.797], [-0.049, 0.894, 23.602], [0.519, 5.01, 21.49], [6.084, 5.542, 26.542], [5.291, 11.119, 24.727], [4.855, 9.682, 22.79], [9.04, 7.819, 25.761], [6.486, 8.532, 27.573], [5.211, 7.406, 26.621], [6.387, 9.281, 16.997], [9.154, 10.961, 25.507], [0.778, 4.341, 25.508], [1.254, 9.437, 27.462], [6.032, 2.716, 24.952], [6.849, 5.491, 23.988], [-0.1, 7.712, 27.222], [0.997, 7.601, 25.523], [8.864, 10.864, 21.912], [5.268, 7.953, 23.7], [1.64, 5.791, 23.78], [1.166, 5.816, 27.531], [-0.234, 9.257, 21.301], [0.746, 8.955, 17.32], [8.378, 4.174, 22.007], [2.812, 9.451, 22.054], [3.795, 10.971, 20.946], [7.993, 6.029, 25.763], [1.437, 2.491, 23.908], [0.11, 4.035, 23.418], [7.612, 1.578, 16.666], [0.421, 7.332, 23.446], [2.297, 5.962, 25.822], [-0.215, 4.174, 27.202], [-0.032, 2.432, 22.013], [7.656, 9.329, 26.168], [9.169, 2.209, 27.49], [8.748, 2.494, 21.088], [9.422, 5.882, 23.902], [7.218, 9.504, 20.044], [6.653, 11.122, 26.166], [3.603, 3.658, 19.437], [9.19, 6.0, 27.543], [1.259, 10.635, 22.081], [4.67, 9.177, 25.384], [-0.282, 9.279, 23.426], [4.406, 4.746, 22.804], [3.215, 7.552, 26.883], [3.581, 0.81, 26.07], [3.866, 5.399, 20.346], [6.134, 1.263, 21.727], [7.927, 6.088, 22.312], [6.873, 7.921, 22.478], [4.207, 7.151, 22.065], [-0.039, 11.059, 27.096], [9.608, 5.053, 10.806], [4.562, 1.978, 17.578], [4.662, 5.73, 21.646], [0.352, 10.418, 19.511], [5.883, 8.116, 16.252], [9.933, 8.218, 19.151], [0.813, 1.395, 15.378], [0.451, 4.515, 20.061], [8.873, 4.801, 15.745], [3.076, 7.464, 15.641], [2.531, 8.851, 23.898], [6.176, 6.766, 17.123], [5.051, 3.421, 17.871], [4.429, 2.81, 20.927], [4.602, 1.5, 21.731], [6.79, 2.363, 14.443], [8.356, 5.569, 14.495], [6.963, 10.081, 24.059], [4.156, 1.678, 23.193], [9.414, 7.452, 21.815], [5.362, 0.903, 18.244], [1.682, 3.667, 19.691], [4.67, 1.674, 16.006], [0.288, 9.841, 13.891], [6.132, 5.688, 21.291], [7.435, 3.888, 9.995], [8.659, 7.13, 17.069], [6.161, 7.904, 14.827], [7.615, 5.945, 19.111], [8.593, 4.032, 11.037], [8.895, 0.945, 14.518], [3.125, 2.017, 18.043], [-0.202, 9.567, 18.394], [8.015, 1.992, 15.343], [9.101, 10.157, 17.68], [7.563, 6.266, 17.705], [7.9, 1.724, 19.459], [3.7, 6.355, 14.764], [0.151, 1.647, 12.94], [0.562, 5.727, 19.046], [1.997, 6.866, 16.47], [0.008, 0.848, 14.312]]}, "run_times": ["melt and quench of 2 cells with the learned potential PET-MAD, 64 runs (186 atoms): 3,452 to 8,199 s each on 4 vCPUs (AMD EPYC, Intel Xeon).", "r²SCAN relaxation, 126 runs (186 atoms): 158 to 898 s each on 16 vCPUs (AMD EPYC, Intel Xeon).", "HSE06 single point, 4 runs (186 atoms): 742 to 1,096 s each on 16 vCPUs (AMD EPYC)."]}